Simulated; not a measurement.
{"formula": "Nb2VTe4", "space_group": "C2/m", "property": "magnetic ground state among collinear orders", "method": {"name": "r²SCAN", "program": "dft", "known_error": "On metals of V to Ni other than oxides and halides in our tests, it told rightly whether a magnet has a net moment or is an antiferromagnet in 82 of 96, made strong magnets' net moments 14% too large on average, and gave moments to 13 of 22 that have no magnetic order. Its competing phases and elements may have used any of our builds. Put on one zero, their energies agreed within 0.13 meV per atom in nine of ten, but about one magnetic run in fifty ended in another state."}, "notes": ["The moments are spins alone, and a site's is that within a sphere whose radius is about 0.4 of its atom's shortest bond.", "The values with spin–orbit coupling rest on a further run, with no atom moved and the spins started along c. All the others leave it out.", "Plain r²SCAN's moments in the antiferromagnetic metals that we tested were about right where the measured ones are large, but 1 to 2 μB too high where those are about 2 μB or less. Plain r²SCAN also gives moments, small or large, to many metals that have no magnetic order."], "caution": "Some of these results are doubtful; see the notes after them.", "structure": {"cell": {"a": 14.824, "b": 3.77, "c": 6.81, "beta": 116.12}, "sites": [["Nb", "4i", 0.255, 0, 0.3259], ["V", "2a", 0, 0, 0], ["Te", "4i", 0.1007, 0, 0.4477], ["Te", "4i", 0.3608, 0, 0.0222]], "relaxed_in": "r²SCAN", "starting_structure": "a calculated one from the Alexandria database"}, "values": {"magnetic_order": "antiferromagnetic", "kind_of_order_is_decided_in_this_method": true, "net_moment_μB_per_formula_unit": 0.0, "site_moments_μB": {"Nb": [0.06, -0.06], "V": [2.31, -2.31]}, "with_spin_orbit": {"sizes_of_spin_moments_μB": {"V": 2.32}}, "without_it_on_the_same_k_points": {"sizes_of_spin_moments_μB": {"V": 2.31}}, "list_of_orders": [{"order": "the ground state's order (spins opposed in all of the V–V pairs at 3.79 Å, none at 6.81 Å and half at 7.66 Å)", "energy_meV_per_magnetic_atom": -9.9}, {"order": "parallel spins", "energy_meV_per_magnetic_atom": 0}, {"order": "spins opposed in all of the V–V pairs at 3.79 Å, all at 6.81 Å and half at 7.66 Å", "energy_meV_per_magnetic_atom": 8.4}, {"order": "spins opposed in none of the V–V pairs at 3.79 Å, all at 6.81 Å and none at 7.66 Å", "energy_meV_per_magnetic_atom": 10.3}]}, "ground_state": {"method": "r²SCAN", "program": "dft", "energy_above_hull_meV_per_atom": 9}, "notes_on_the_results": {"notes": ["By their coarse meshes of k-points, the list's energies can be several meV off.", "Spins are opposed in all of the V–V pairs at 3.77 Å. The spins form alternating (110) layers, 3.6 Å apart.", "This is the lowest state found from seven collinear starts. The list's distances and energies, per V, are from rougher runs with fewer k-points, on the structure relaxed from parallel spins. With the two compared states relaxed and with the full k-points, this state lies 11.5 meV per V below parallel spins. The list leaves out further states, from +10.9 up.", "By our own fit to the orders' energies, the couplings compete. So a non-collinear order, which this search leaves out, may be lower on the undistorted crystal, although this order's distortion can make up for that.", "In its magnetic order, a distortion shifts atoms by up to 0.02 Å, which is averaged out in the structure that is given."]}}